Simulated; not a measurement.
{"formula": "RhSbO4", "space_group": "Imma", "property": "relaxed structure and formation energy", "method": {"name": "r²SCAN", "program": "dft", "known_error": "On oxides and halides in our tests, it missed measured formation enthalpies by 0.07 eV per atom and volumes by 1% on average. Its competing phases and elements may have used any of our builds. Put on one zero, their energies agreed within 0.13 meV per atom in nine of ten, but about one magnetic run in fifty ended in another state."}, "notes": ["A learned potential took the relaxation's first steps, and DFT finished it. No distortion of lower symmetry was looked for, except any that an order of spins or orbitals brings, so the crystal may be unstable against one.", "The values with spin–orbit coupling rest on a further run, with no atom moved. All the others leave it out.", "The hull is built from a list of measured and predicted phases of these elements, in the same method. Most of those were relaxed by a learned potential and then loosely by DFT, which in a few left the potential's cell as it was.", "In our tests the cohesive energies of 22 transition metals missed by 0.4 eV per atom on average, and a compound carries its elements' errors in proportion.", "A label such as O1 counts that element's sites, in the structure's order.", "The formation energy is relative to fcc Rh, rhombohedral Sb and O₂ molecules.", "In our tests on compounds of Rh, Ir, Pd, Pt or Au with oxygen or a halogen, the gap in r²SCAN was typically 30 to 50% narrower than HSE06's, which may itself be too wide."], "structure": {"cell": {"a": 6.128, "b": 6.23, "c": 8.591}, "sites": [["Rh", "4c", 0.25, 0.25, 0.25], ["Sb", "4a", 0, 0, 0], ["O", "8h", 0, 0.0348, 0.23], ["O", "8i", 0.2193, 0.25, 0.0111]], "relaxed_in": "r²SCAN", "before_relaxation": {"source": "a calculated one from the Alexandria database", "space_group": "Imma", "cell": {"a": 6.231, "b": 6.325, "c": 8.711}, "sites": [["Rh", "4c", 0.25, 0.25, 0.25], ["Sb", "4a", 0, 0, 0], ["O", "8h", 0, 0.0373, 0.2316], ["O", "8i", 0.2203, 0.25, 0.012]]}}, "values": {"formation_energy_eV_per_atom": -1.159, "energy_above_hull_meV_per_atom": 146, "cohesive_energy_eV_per_atom": 4.38, "band_gap_eV": 1.85, "gap_is_direct": false, "least_direct_gap_eV": 1.98, "density_g_per_cm3": 5.85, "volume_Å3_per_atom": 13.67, "magnetic_order": "none", "formation_energy_with_spin_orbit_eV_per_atom": -1.154, "band_gap_with_spin_orbit_eV": 1.85, "least_direct_gap_with_spin_orbit_eV": 1.92, "dimensions_of_bonding": 3, "is_polar": false, "nearest_neighbours_Å": {"Sb–O": 1.99, "Rh–O": 2.04}, "neighbours": {"Rh": "6 O (4 at 2.04 and 2 at 2.06 Å) [RhO₆ octahedron, angles 81 to 99°]", "Sb": "6 O (2 at 1.99 and 4 at 2.06 Å) [SbO₆ octahedron, angles 81 to 99°]", "O1": "1 Sb at 1.99 Å and 2 Rh at 2.04 Å", "O2": "2 Sb at 2.06 Å and 1 Rh at 2.06 Å"}, "shortest_distances_of_other_pairs_Å": {"Rh–Sb": 3.06, "Rh–Rh": 3.06, "Sb–Sb": 3.12}, "lowest_mixture_of_other_formulas": [{"formula": "Rh2SbO6", "space_group": "P4_2/mnm", "share_of_atoms": 0.75, "formation_energy_eV_per_atom": -1.182, "structure_is_from": "Alexandria"}, {"formula": "SbO2", "space_group": "C2/c", "share_of_atoms": 0.25, "formation_energy_eV_per_atom": -1.499, "structure_is_from": "the Materials Project"}], "energy_above_that_mixture_meV_per_atom": 103}, "notes_on_the_results": {"notes": ["Through its 6 O, Rh shares edges with 2 Rh and 4 Sb. Through its 6 O, Sb shares edges with 4 Rh and 2 Sb.", "The crystal lies 146 meV per atom above another structure of this formula, one from the Materials Project in space group I4_1md. That structure has a formation energy of −1.304 eV per atom and 11.2 Å³ per atom, and is listed with 12 atoms in its primitive cell. On its own mesh of k-points, that structure's gap is 0.8 eV in r²SCAN (a full calculation, which looks between those k-points, may find it up to 1 eV narrower, or closed).", "No moments survive from a start with parallel spins.", "The band gap is indirect, from a point near k = (0.5, 0.38, 0.5) to the zone-boundary point k = (0, 0, 1). The least direct gap lies at the zone-boundary point k = (0, 0, 1). Here k is in the reciprocal axes of the conventional cell."]}, "run_times": {"relaxation_and_ground_state": ["The learned potential PET-MAD, first guess at the structure, which DFT may not use (12 atoms): 15 s on 4 vCPUs (AMD EPYC).", "r²SCAN single point, 3 runs (12 atoms): from 6 s (6×6×6 k-mesh) to 15 s (4×4×4 k-mesh, spin-polarised) on 4 vCPUs, summing to 27 s.", "r²SCAN relaxation (12 atoms, 4×4×4 k-mesh, 5 steps): 7 s on 4 vCPUs (AMD EPYC).", "r²SCAN single point with band energies, 3 runs (12 atoms, 4×4×4 k-mesh): from 9 s (bands at 28 k-points) to 15 s (bands at 77 k-points) on 4 vCPUs (Intel Xeon), summing to 33 s.", "r²SCAN+SOC single point with band energies (12 atoms, 48 k-points, bands at 12 k-points): 7 s on 16 vCPUs (Intel Xeon).", "Together these used 7.3 vCPU-minutes."]}}